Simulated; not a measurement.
{"formula": "C2H7N4SBr", "space_group": "P-1", "property": "orbital make-up of the electronic states", "method": {"name": "r²SCAN+rVV10, with Löwdin's projections of the states", "program": "our DFT code", "known_error": "In our tests on 61 crystals, our DFT code and VASP agreed within 0.05 eV on a centre and 1 point on a share nine times in ten, but another choice of orbitals often changes a share by 10 to 60% of itself, and typically moves a centre by 0.1 eV, or by 0.3 for an early metal's d and 0.7 for a metal's p."}, "notes": ["Our DFT code projects the states on free atoms' orbitals, made orthogonal by Löwdin's method, and our own script averages over energy, so counts and shares are approximate.", "A shell's centre is the mean energy of the middle 80% of its filled states, over all its element's atoms, and its marks are the means around their 10% and 90% points. Its count includes its share of the bonds, so a formally empty shell has one too.", "Energies are from the valence-band top, and states are counted down to −12 eV. A shell may have gaps between its marks, so its centre is a mean and needn't be a level. Weight in a distant band can pull a mark far out, and the centre too.", "The shares of the highest filled and the lowest empty state are means over any states that are degenerate with them. Those within 0.3 eV can differ, since a flatter band nearby can outweigh that state.", "The rest of the states lies in shells that aren't named, such as most elements' outer s, or in no orbital, as between the atoms.", "These states are calculated without spin–orbit coupling, which would split Br 4p.", "The remaining notes are on the crystal's structure and ground state.", "In a crystal of molecules, the gap in r²SCAN+rVV10 was typically 35 to 45% narrower than by G₀W₀ in our tests."], "caution": "Some of these results are doubtful; see the notes after them.", "structure": {"cell": {"a": 4.656, "b": 7.744, "c": 9.314, "alpha": 93.19, "beta": 91.52, "gamma": 103.93}, "sites": [["C", "2i", 0.0501, 0.1399, 0.2369], ["C", "2i", 0.2211, 0.6463, 0.6583], ["H", "2i", 0.058, 0.3871, 0.1754], ["H", "2i", 0.0061, 0.8923, 0.3036], ["H", "2i", 0.1935, 0.9731, 0.6017], ["H", "2i", 0.2293, 0.4473, 0.7929], ["H", "2i", 0.3207, 0.219, 0.0692], ["H", "2i", 0.2824, 0.0001, 0.1175], ["H", "2i", 0.432, 0.4464, 0.6378], ["N", "2i", 0.0642, 0.994, 0.6842], ["N", "2i", 0.023, 0.7001, 0.7482], ["N", "2i", 0.2397, 0.1226, 0.1373], ["N", "2i", 0.3092, 0.5076, 0.703], ["S", "2i", 0.3385, 0.7412, 0.5052], ["Br", "2i", 0.2758, 0.6993, 0.1033]], "relaxed_in": "r²SCAN+rVV10", "starting_structure": "a measured one from the Crystallography Open Database"}, "values": {"filled_shells": {"C 2p": {"electrons_per_atom": 1.8, "centre_eV": -6.55, "lower_mark_eV": -9.8, "upper_mark_eV": -4.2}, "H 1s": {"electrons_per_atom": 0.5, "centre_eV": -8.06, "lower_mark_eV": -10.3, "upper_mark_eV": -5.4}, "N 2p": {"electrons_per_atom": 3.8, "centre_eV": -5.92, "lower_mark_eV": -9.9, "upper_mark_eV": -1.4}, "S 3p": {"electrons_per_atom": 4.4, "centre_eV": -1.35, "lower_mark_eV": -4.7, "upper_mark_eV": -0.2}, "Br 4p": {"electrons_per_atom": 5.7, "centre_eV": -0.76, "lower_mark_eV": -1.3, "upper_mark_eV": -0.2}}, "shares_within_0.3_eV_of_the_valence_band_top_percent": {"S 3p": 49, "Br 4p": 37, "N 2p": 11, "C 2p": 1, "H 1s": 1, "the rest": 1}, "shares_within_0.3_eV_of_the_conduction_band_bottom_percent": {"C 2p": 48, "N 2p": 28, "S 3p": 13, "H 1s": 2, "Br 4p": 1, "the rest": 8}, "shares_of_the_highest_filled_state_percent": {"Br 4p": 56, "S 3p": 29, "N 2p": 14, "C 2p": 1, "the rest": 1}, "shares_of_the_lowest_empty_state_percent": {"C 2p": 48, "N 2p": 26, "S 3p": 14, "H 1s": 2, "Br 4p": 1, "the rest": 9}}, "ground_state": {"method": "r²SCAN+rVV10", "program": "our DFT code", "energy_above_hull_meV_per_atom": 52, "magnetic_order": "none"}, "notes_on_the_results": {"notes": ["What a shell has below the lowest energy that is counted, as in the 2s bands of N, O and F, is left out, so its count can be short. That limit may run through a band here, so the marks and centres of H 1s may depend on it.", "The remaining notes are on the crystal's structure and ground state.", "Its volume ends 6% smaller and its cell's a ends 6% shorter than in the measured structure from which it began. The calculation leaves out thermal and zero-point expansion."]}, "run_times": {"this_property": ["Our DFT code, r²SCAN+rVV10 single point with density of states (30 atoms, 72 k-points, 576-point k-mesh for the density of states): 44 s on 16 vCPUs (AMD EPYC)."]}}